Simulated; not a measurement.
{"formula": "Mg3Ag4Al2", "space_group": "C2/m", "property": "relaxed structure and formation energy", "method": {"name": "r²SCAN", "program": "dft", "known_error": "On alloys and other crystals with few anions or none in our tests, it missed measured formation enthalpies by 0.05 eV per atom and volumes by 1.5% on average. Its competing phases and elements may have used any of our builds. Put on one zero, their energies agreed within 0.13 meV per atom in nine of ten, but about one magnetic run in fifty ended in another state."}, "notes": ["A learned potential took the relaxation's first steps, and DFT finished it. No distortion of lower symmetry was looked for, except any that an order of spins or orbitals brings, so the crystal may be unstable against one.", "The hull is built from a list of measured and predicted phases of these elements, in the same method. Most of those were relaxed by a learned potential and then loosely by DFT, which in a few left the potential's cell as it was.", "In our tests the cohesive energies of 22 transition metals missed by 0.4 eV per atom on average, and a compound carries its elements' errors in proportion.", "The states at the Fermi level are averaged over about 0.1 eV.", "A label such as Mg1 counts that element's sites, in the structure's order.", "The formation energy is relative to hcp Mg, fcc Ag and fcc Al."], "values": {"formation_energy_eV_per_atom": -0.107, "energy_above_hull_meV_per_atom": 62, "cohesive_energy_eV_per_atom": 2.75, "band_gap_eV": 0.0, "states_at_fermi_level_per_eV_per_atom": 0.25, "unenhanced_sommerfeld_coefficient_mJ_per_K2_per_mol_of_atoms": 0.59, "density_g_per_cm3": 5.76, "volume_Å3_per_atom": 17.88, "magnetic_order": "none", "dimensions_of_bonding": 3, "is_polar": false, "nearest_neighbours_Å": {"Ag–Al": 2.6, "Mg–Ag": 2.93, "Mg–Mg": 2.93}, "neighbours": {"Mg1": "8 Ag (4 at 2.93, 2 at 2.96 and 2 at 3.25 Å), 2 Mg at 2.95 Å and 4 Al at 3.09 Å", "Mg2": "2 Mg at 2.93 and 2.95 Å, 8 Ag at 2.97 to 3.16 Å and 4 Al at 3.04 Å", "Ag1": "3 Al (2 at 2.61 and 1 at 2.81 Å), 2 Ag at 2.79 and 3.03 Å and 6 Mg at 2.96 to 3.16 Å", "Ag2": "2 Al at 2.60 and 2.98 Å, 3 Ag (2 at 2.77 and 1 at 3.03 Å) and 6 Mg (2 at 2.93, 3 at 2.97 and 1 at 3.25 Å)", "Al": "5 Ag at 2.60 to 2.98 Å and 6 Mg (4 at 3.04 and 2 at 3.09 Å)"}, "shortest_distances_of_other_pairs_Å": {"Al–Al": 3.69}, "lowest_mixture_of_other_formulas": [{"formula": "Mg5Ag6Al", "space_group": "Immm", "share_of_atoms": 0.333, "formation_energy_eV_per_atom": -0.197, "structure_is_from": "Alexandria"}, {"formula": "MgAgAl", "space_group": "Cmcm", "share_of_atoms": 0.333, "formation_energy_eV_per_atom": -0.153, "structure_is_from": "our own calculations"}, {"formula": "MgAg2Al", "space_group": "Fm-3m", "share_of_atoms": 0.333, "formation_energy_eV_per_atom": -0.158, "structure_is_from": "the Materials Project"}], "energy_above_that_mixture_meV_per_atom": 62}, "structure": {"cell": {"a": 10.078, "b": 4.546, "c": 8.486, "beta": 124.12}, "sites": [["Mg", "2a", 0, 0, 0], ["Mg", "4i", 0.3388, 0, 0.3241], ["Ag", "4i", 0.0552, 0, 0.3814], ["Ag", "4i", 0.2951, 0, 0.9475], ["Al", "4i", 0.3726, 0, 0.7029]], "relaxed_in": "r²SCAN", "before_relaxation": {"source": "a calculated one from the Alexandria database", "space_group": "C2/m", "cell": {"a": 10.16, "b": 4.599, "c": 8.529, "beta": 123.9}, "sites": [["Mg", "2a", 0, 0, 0], ["Mg", "4i", 0.3389, 0, 0.3238], ["Ag", "4i", 0.0576, 0, 0.3832], ["Ag", "4i", 0.2945, 0, 0.9465], ["Al", "4i", 0.3755, 0, 0.706]]}}, "notes_on_the_results": {"notes": ["Another structure of this formula, one from Alexandria in space group C2/m too but with its atoms arranged differently, lies 31 meV per atom below the crystal. That structure has a formation energy of −0.137 eV per atom and 17.9 Å³ per atom, and is listed with 9 atoms in its primitive cell. On its own mesh of k-points, that structure's gap is zero in r²SCAN.", "No lower state came from starting with parallel spins."]}, "run_times": {"relaxation_and_ground_state": ["The learned potential PET-MAD, first guess at the structure, which DFT may not use (9 atoms): 11 s on 4 vCPUs (AMD EPYC).", "r²SCAN single point, 2 runs (9 atoms): 7 s (60 k-points, spin-polarised) and 12 s (240 k-points, light settings) on 4 vCPUs (AMD EPYC).", "r²SCAN single point, 3 runs (9 atoms): from 7 s (240 k-points, spin-polarised, light settings) to 8 s (576 k-points) on 16 vCPUs (AMD EPYC), summing to 23 s.", "r²SCAN relaxation, 2 runs (9 atoms): 11 s (240 k-points, 6 steps) and 13 s (576 k-points, 5 steps) on 16 vCPUs (AMD EPYC).", "r²SCAN single point with band energies (9 atoms, 324 k-points, bands at 404 k-points): 13 s on 16 vCPUs (AMD EPYC).", "Together these used 18 vCPU-minutes."]}}